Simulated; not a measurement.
{"formula": "SrMn2CrF8", "space_group": "Cmmm", "property": "phonon spectrum", "method": {"name": "harmonic phonons by finite displacements in r²SCAN+U", "program": "Our DFT code for the forces and phonopy 4.13 for the interpolation, with our own scripts for the force constants and sums", "known_error": "In our tests of r²SCAN, 11 of 136 crystals with a measured structure had an imaginary mode, and in 7 crystals whose lowest mode was at 20i to 73i cm⁻¹, VASP's lay within 9 cm⁻¹ of it."}, "notes": ["The LO–TO splitting is from Born charges and ε∞ found by perturbation theory in our DFT code with PBEsol+U, on the crystal as relaxed in PBEsol+U, with a U of 2.8 eV on Cr and 3.9 eV on Mn, so the longitudinal modes and the highest frequency are less sure than the rest.", "The optical frequencies at Γ are without the shift of the longitudinal modes.", "The zone's boundary is listed only where a wave doubles the cell.", "A negative frequency is an imaginary one.", "Wavevectors q are in the reciprocal axes of the conventional cell.", "The remaining notes are on the crystal's structure and ground state.", "In our tests on five chlorides and bromides, the gap in r²SCAN with a U was up to 1.5 eV too narrow. We have tested no fluoride, whose gap may be several eV too narrow.", "r²SCAN+U can choose the wrong magnetic order, or give one to a crystal that really has none."], "caution": "Some of these results are doubtful; see the notes after them.", "values": {"has_imaginary_modes": null, "highest_frequency_cm-1": 521, "optical_frequencies_at_gamma_cm-1": [27, 52, 95, 99, 108, 117, 125, 147, 148, 164, 168, 176, 188, 193, 203, 243, 249, 254, 261, 266, 269, 280, 311, 313, 334, 336, 337, 364, 366, 408, 427, 457, 468], "highest_longitudinal_frequency_at_gamma_cm-1": 521, "frequencies_at_zone_boundary_cm-1": {"q = (1, 0, 1/2)": [-8, 16, 61, 88, 89, 95, 99, 106, 109, 137, 152, 155, 156, 157, 180, 183, 194, 208, 238, 239, 265, 271, 276, 282, 285, 311, 312, 330, 336, 340, 376, 409, 410, 427, 452, 465], "q = (1, 0, 0)": [28, 46, 50, 52, 56, 59, 86, 101, 108, 133, 153, 155, 158, 163, 179, 186, 195, 227, 232, 246, 255, 267, 270, 287, 288, 302, 330, 337, 338, 338, 368, 404, 412, 432, 450, 460], "q = (0, 0, 1/2)": [32, 39, 49, 66, 78, 85, 86, 114, 147, 148, 150, 160, 161, 170, 187, 192, 197, 197, 204, 210, 252, 258, 263, 284, 299, 302, 336, 338, 341, 342, 368, 416, 425, 430, 462, 506], "q = (1/2, 1/2, 0)": [45, 67, 71, 85, 87, 93, 102, 122, 123, 124, 144, 147, 148, 148, 159, 176, 189, 223, 226, 238, 260, 268, 274, 280, 287, 290, 334, 337, 362, 366, 377, 380, 396, 427, 473, 487], "q = (1/2, 1/2, 1/2)": [56, 78, 79, 86, 89, 101, 104, 107, 135, 144, 145, 155, 163, 176, 179, 179, 195, 201, 219, 224, 235, 248, 271, 288, 293, 298, 298, 336, 366, 367, 368, 408, 434, 435, 460, 465]}, "dispersion_cm-1": {"(ζ, 0, 0)": {"ζ = 0": [0, 0, 0, 27, 73, 95, 99, 108, 117, 125, 147, 148, 168, 176, 188, 188, 193, 203, 243, 249, 254, 266, 269, 280, 281, 311, 313, 335, 337, 343, 364, 366, 408, 457, 468, 521], "ζ = 1/2*": [41, 53, 61, 77, 84, 86, 108, 117, 122, 124, 145, 148, 152, 154, 174, 174, 192, 221, 227, 244, 255, 271, 273, 280, 284, 288, 321, 330, 353, 361, 371, 398, 408, 427, 465, 503], "ζ = 1": [28, 46, 50, 52, 56, 59, 86, 101, 108, 133, 153, 155, 158, 163, 179, 186, 195, 227, 232, 246, 255, 267, 270, 287, 288, 302, 330, 337, 338, 338, 368, 404, 412, 432, 450, 460]}, "(0, ζ, 0)": {"ζ = 0": [0, 0, 0, 27, 52, 99, 99, 108, 117, 125, 147, 148, 164, 173, 176, 188, 203, 221, 243, 249, 254, 261, 266, 276, 280, 313, 334, 335, 337, 364, 366, 408, 423, 427, 457, 468], "ζ = 5/12*": [-17, 28, 46, 53, 78, 88, 99, 103, 111, 130, 141, 148, 161, 166, 181, 188, 188, 216, 239, 255, 259, 267, 271, 273, 284, 308, 335, 336, 337, 367, 372, 383, 424, 428, 453, 465], "ζ = 1/2": [23, 33, 50, 56, 82, 88, 96, 99, 121, 135, 139, 140, 160, 169, 182, 184, 188, 221, 238, 255, 258, 267, 274, 276, 285, 307, 336, 336, 337, 367, 368, 385, 422, 429, 453, 465], "ζ = 1": [28, 46, 50, 52, 56, 59, 86, 101, 108, 133, 153, 155, 158, 163, 179, 186, 195, 227, 232, 246, 255, 267, 270, 287, 288, 302, 330, 337, 338, 338, 368, 404, 412, 432, 450, 460]}, "(0, 0, ζ)": {"ζ = 0": [0, 0, 0, 27, 52, 95, 99, 108, 117, 125, 147, 148, 164, 168, 176, 188, 193, 203, 246, 249, 254, 261, 269, 280, 298, 311, 334, 335, 337, 345, 364, 408, 416, 427, 468, 506], "ζ = 1/4*": [20, 30, 44, 53, 71, 79, 107, 115, 120, 129, 132, 161, 162, 166, 189, 196, 197, 200, 215, 237, 255, 259, 266, 281, 299, 307, 335, 338, 338, 344, 366, 412, 424, 426, 465, 506], "ζ = 1/2": [32, 39, 49, 66, 78, 85, 86, 114, 147, 148, 150, 160, 161, 170, 187, 192, 197, 197, 204, 210, 252, 258, 263, 284, 299, 302, 336, 338, 341, 342, 368, 416, 425, 430, 462, 506]}}, "density_of_states": {"bin_width_cm-1": 40, "percent_of_modes": [2, 9, 12, 12, 12, 8, 10, 9, 8, 7, 5, 6, 1], "percent_imaginary": 0.1}, "mean_frequency_cm-1": null, "zero_point_energy_meV_per_atom": null, "vibrational_entropy_J_per_K_mol_atoms": null, "isochoric_heat_capacity_J_per_K_mol_atoms": null}, "structure": {"cell": {"a": 7.025, "b": 7.389, "c": 6.79}, "sites": [["Sr", "2a", 0, 0, 0], ["Mn", "4l", 0, 0.5, 0.2631], ["Cr", "2d", 0, 0, 0.5], ["F", "4i", 0, 0.327, 0], ["F", "4j", 0, 0.3159, 0.5], ["F", "8o", 0.1983, 0, 0.2843]], "relaxed_in": "r²SCAN+U (U = 1.7 eV on Mn and 1 eV on Cr)", "starting_structure": "a calculated one from the Alexandria database"}, "ground_state": {"method": "r²SCAN+U", "program": "our DFT code", "energy_above_hull_meV_per_atom": 78, "magnetic_order": "antiferromagnetic"}, "notes_on_the_results": {"notes": ["The force constants are from frozen waves at 6 distinct wavevectors, on a superlattice that is at least 10 Å across. One more wave was calculated, where the interpolation was imaginary.", "It isn't settled whether any mode is imaginary. The lowest calculated mode is 8i cm⁻¹ at q = (1, 0, 1/2). That mode's stiffness is within the calculation's noise of zero. It has 42% of its kinetic energy on Mn, 33% on F and 26% on Sr, and moves the atoms mostly along b. Mn moves furthest.", "The sums over the modes don't count as values, since they need every mode to be real, which is in doubt. With every imaginary mode taken as a real one of the same size, the sums over the zone give a mean frequency of 230 cm⁻¹, a zero-point energy of 42.8 meV per atom, and at 298 K an entropy of 28.4 and a heat capacity of 22.1 J/(K·mol of atoms).", "The forces are those of its calculated antiferromagnetic order at 0 K.", "The dispersion's lines are in the reciprocal axes of the conventional cell, and run from Γ up to the wave that doubles the primitive cell. A point with * is interpolated, which is least sure for the lowest branches, and can make a real mode imaginary. At ζ = 0 the longitudinal modes have their shift for that direction. A mode with * that lies below the lowest calculated one may be the interpolation's own error. Here the interpolation may well make the lowest modes too soft."]}, "run_times": {"this_property": ["Our DFT code, r²SCAN+U single point, 62 runs (spin-polarised): from 22 s (24 atoms, 108 k-points) to 5.7 min (96 atoms, 24 k-points) on 16 vCPUs, summing to 1.7 h.", "Our DFT code, PBEsol+U single point, 4 runs (24 atoms, spin-polarised): from 10 s (16 k-points, light settings) to 27 s (30 k-points) on 4 vCPUs (Intel Xeon), summing to 75 s.", "Our DFT code, PBEsol+U single point (24 atoms, 144 k-points, spin-polarised): 13 s on 16 vCPUs (Intel Xeon).", "Our DFT code, PBEsol+U search for the lowest filling of the orbitals, 2 runs (24 atoms, 8 k-points, spin-polarised, light settings): 18 to 25 s each on 4 vCPUs (Intel Xeon).", "Our DFT code, PBEsol+U relaxation (24 atoms, 30 k-points, spin-polarised, 4 steps): 18 s on 16 vCPUs (Intel Xeon).", "Our DFT code, PBEsol+U single point with band energies, 2 runs (24 atoms, 144 k-points, spin-polarised): 24 s (bands at 39 k-points) and 24 s (bands at 9 k-points) on 16 vCPUs (Intel Xeon).", "Our DFT code, PBEsol+U DFPT permittivity and Born charges with their ground state (24 atoms, 48 k-points, further k-points of its own for the field's response, spin-polarised): 46 s on 16 vCPUs (Intel Xeon).", "phonopy, phonon spectrum and thermal properties from given force constants (12 atoms): 3 s on 4 vCPUs (AMD EPYC).", "phonopy, phonon density of states from given force constants (12 atoms): 3 s on 4 vCPUs (AMD EPYC).", "phonopy, phonon dispersion from given force constants (12 atoms): 2 s on 4 vCPUs (AMD EPYC).", "Together these used 29 vCPU-hours."]}}